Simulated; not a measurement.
{"step": "CH3CH2CH2C* → CH3CH2CHC* + H*", "face": "Mo(110)", "about": "Part of a network of reactions for the thermal atomic layer deposition of Mo on itself. The slab was cut from the crystal at rev-vdW-DF2's lattice (a = 3.149 Å), and is 6.7 Å thick, with its lowest 50% of atoms held. In rev-vdW-DF2's tests of this slab with Cl, CO and an adatom, a finer k-mesh than the energies' moved an energy of adsorption by up to 0.03 eV (1.5%), a wider cell (where the site was the same) by 0.02 eV (0.8%), and more held layers by 0.02 eV (0.9%), where the percentages are of those energies' mean size. ", "method": "Plane-wave PAW DFT in our DFT code. rev-vdW-DF2 made the structures and vibrations, from starts that learned potentials proposed, and r²SCAN+rVV10, optB88-vdW and RPBE are single points on those structures. optB88-vdW is close kin to rev-vdW-DF2, so their agreement shows little, and RPBE has no dispersion, so it binds large fragments too weakly. A star marks what is adsorbed. Each fragment is alone in its cell on a clean face, where a film that grows is crowded and rough. Energies are electronic, with no zero-point energy unless they say so. The slab is Mo64, with its lowest 32 atoms held, in a cell of 1.12 nm² by 25 Å, with a dipole correction. Its k-mesh is 2×2 shifted for structures and 3×3 for energies, which are extrapolated from a Gaussian smearing of 0.2 eV. Each energy had a search for lower electronic states. rev-vdW-DF2's also tested for a magnet, and the other methods have spin only where it found one. Wavenumbers are with the slab held still, so by the reduced mass the stretch of a bond to one of its atoms is too low, by up to about half where that atom is much the lighter. Reactants and products are each at their lowest found, and apart, from runs that aren't among those timed here. Atoms count as bonded within 1.22 times the sum of their covalent radii plus 0.1 Å, and hollows of different stacking aren't told apart.", "search": "The learned potential PET-MAD began 18 scans and 40 guesses with the bonds half made, and refined the lowest, which it also tried at 24 other places. Another learned potential climbed from 32 copies of the lowest tops. DFT tried 4 of the lowest paths, and a lower one may exist. Moves between sites and conformers are taken to be faster than the step. One calculator jumped between all these structures, which is the likely cause of any warning on its trajectory's energy.", "known_errors": ["Against 15 barriers of small molecules on Ru, Rh, Ir and NiAl, derived from measurements (three are those of functionals that match molecular beams, one of them RPBE), the mean absolute error was 0.41 eV (46% of the mean size) in rev-vdW-DF2, 0.50 (55%) in r²SCAN+rVV10, 0.35 (39%) in optB88-vdW and 0.16 (18%) in RPBE. On average rev-vdW-DF2 put the 7 from the gas 0.56 eV (77%) too low, the 5 splittings on the surface 0.29 eV (31%) too low and the 3 recombinations 0.28 eV (22%) too high. In rev-vdW-DF2, 29 differences between them of over 0.2 eV (0.87 on average) were 58% off, and 86% had the right sign. So rev-vdW-DF2 missed our pass mark (0.2 eV and 25%, with differences under 50% off and 85% right in sign). RPBE met it. Trends between faces are barely tested. No measured case had a halogen, a precursor or a large ligand, or was on Mo or a silicide.", "A random 162 steps were searched again on PET-MAD alone, about three times as hard and from another seed. In rev-vdW-DF2 its top was over 0.1 eV lower (about 14% of a typical barrier) in 24, and that much higher in 11. Only 10 of the lower ones were converged saddles that lead to the products, and those were at most 0.5 eV lower.", "As a test of the program alone, VASP made r²SCAN+rVV10 single points on the same structures for 1099 steps of smaller fragments without spin. Its barriers differed from our DFT code's by a mean 0.004 eV (0.6% of their mean size), and by at most 0.03."], "outcome": "The top is a saddle that was converged on DFT's forces, with a negative curvature along its mode. DFT relaxations from its two sides gave the structures before and after it. Those could stop at 0.05 eV/Å, so either may be a shelf and no true minimum.", "top_above_the_reactants_eV": {"rev-vdW-DF2": 0.38, "r²SCAN+rVV10": 0.41, "optB88-vdW": 0.43, "RPBE": 0.48, "range": "0.10 eV, 24% of their mean size (0.05 eV without RPBE)"}, "reaction_energy_eV": {"rev-vdW-DF2": -0.22, "r²SCAN+rVV10": -0.26, "optB88-vdW": -0.15, "RPBE": -0.03, "range": "0.23 eV, 139% of their mean size (0.11 eV without RPBE)", "signs": "too near zero to tell"}, "rates": {"about": "By transition-state theory, at kT/h over the highest in free energy of the top and the two sides, with no tunnelling, diffusion or count of equivalent paths. Where two fragments meet, a constant is per site, and is to be multiplied by both coverages. The adsorbate's atoms vibrate harmonically on a rigid slab, with imaginary modes and those under 50 cm⁻¹ raised to that, which understates the entropy of what is loosely bound.", "°C": [200, 300, 400], "forward": {"rev-vdW-DF2_zero_point_change_to_the_top_eV": -0.15, "rev-vdW-DF2_prefactor_over_the_top_at_300_°C_per_s": "3.6e+12", "log10_rate_constant_per_s": {"rev-vdW-DF2": [10.0, 10.5, 10.8], "r²SCAN+rVV10": [9.7, 10.2, 10.6], "optB88-vdW": [9.4, 10.0, 10.5], "RPBE": [9.0, 9.7, 10.1], "range": [1.0, 0.8, 0.7], "range_without_RPBE": [0.6, 0.5, 0.3]}}, "backward": {"rev-vdW-DF2_zero_point_change_to_the_top_eV": 0.02, "rev-vdW-DF2_prefactor_over_the_top_at_300_°C_per_s": "7.6e+12", "log10_rate_constant_per_s": {"rev-vdW-DF2": [6.3, 7.5, 8.3], "r²SCAN+rVV10": [5.5, 6.8, 7.8], "optB88-vdW": [6.4, 7.6, 8.4], "RPBE": [7.2, 8.3, 9.0], "range": [1.7, 1.5, 1.2], "range_without_RPBE": [0.9, 0.8, 0.6]}}}, "in_rev-vdW-DF2": {"apart": {"CH3CH2CH2C*": "C to 4 Mo", "CH3CH2CHC*": "C to 3 Mo; C to 2 Mo; H to 1 Mo", "H*": "H to 3 Mo"}, "along_the_path": {"before": {"eV_against_the_top_on_the_structures_mesh": -0.3, "parting_C2–H3_Å": 1.17, "bonded": "C to 4 Mo; C to 1 Mo; H to 1 Mo"}, "top": {"eV_against_the_top_on_the_structures_mesh": 0.0, "parting_C2–H3_Å": 1.58, "bonded": "C to 3 Mo; C to 1 Mo; H to 1 Mo"}, "after": {"eV_against_the_top_on_the_structures_mesh": -0.57, "parting_C2–H3_Å": 2.8, "bonded": "C to 3 Mo; C to 1 Mo; H to 3 Mo"}}, "at_the_top": {"bonds_to_the_slab_Å": {"C1–Mo(s)": [2.07, 2.13, 2.21], "C2–Mo(s)": [2.39], "H3–Mo(s)": [1.81]}, "own_bonds_Å": {"C1–C2": 1.44, "C2–C5": 1.52, "C5–C8": 1.52}, "bader_charge_e": -1.06, "bader_charges_e": {"C1": -0.87, "C2": -0.08, "C5": 0.06, "C8": 0.02}, "work_function_eV": {"clean": 4.84, "with_it": 4.34}, "d_band_centre_of_the_bonded_atoms_when_clean_eV": -0.21, "largest_move_of_a_slab_atom_Å": 0.11, "wavenumbers_cm-1": "902i 74 83 132 182 234 263 353 368 493 566 627 751 868 973 1026 1062 1064 1177 1206 1265 1306 1362 1382 1438 1441 1680 2689 2924 2936 2963 2988 3017", "structure_Å": "C1 0.00 0.00 1.36; C2 0.02 1.04 2.35; H3 0.23 2.45 1.66; H4 0.91 1.09 3.00; C5 -1.26 1.44 3.07; H6 -1.56 0.59 3.71; H7 -2.10 1.53 2.33; C8 -1.16 2.73 3.88; H9 -0.35 2.66 4.62; H10 -2.10 2.93 4.41; H11 -0.95 3.59 3.22; Mo(s) -1.28 -1.00 0.07; Mo(s) 0.57 1.61 0.09; Mo(s) 1.47 -1.03 0.08"}}, "run_times": ["a search for a fragment's poses with the learned potential PET-MAD (75 atoms): 172 s on 16 vCPUs (AMD EPYC).", "a search for a step's saddles with the learned potential PET-MAD (75 atoms): 270 s on 16 vCPUs (AMD EPYC).", "rev-vdW-DF2 search for a saddle and its ends in our DFT code, with the learned potential PET-MAD choosing the steps, 2 runs (75 atoms): 333 to 654 s each on 16 vCPUs (AMD EPYC).", "rev-vdW-DF2 relaxation of a slab in our DFT code (64 atoms): 29 s on 16 vCPUs (AMD EPYC).", "rev-vdW-DF2 single point on a slab in our DFT code, with a search for lower electronic states, 3 runs (64 to 75 atoms): 20 to 281 s each on 16 vCPUs (AMD EPYC).", "r²SCAN+rVV10 single point on a slab in our DFT code, with a search for lower electronic states, 2 runs (64 to 75 atoms): 133 to 166 s each on 16 vCPUs (AMD EPYC).", "optB88-vdW single point on a slab in our DFT code, with a search for lower electronic states, 2 runs (64 to 75 atoms): 41 to 49 s each on 16 vCPUs (AMD EPYC).", "RPBE single point on a slab in our DFT code, with a search for lower electronic states, 2 runs (64 to 75 atoms): 36 to 45 s each on 16 vCPUs (AMD EPYC).", "searches for saddles and their ends with a learned potential, and not DFT (75 atoms): 19 s on one shared H100.", "rev-vdW-DF2 force constants of an adsorbate by finite differences in our DFT code, 2 runs (75 atoms): 398 to 484 s each on 16 vCPUs (AMD EPYC)."]}